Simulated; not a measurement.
{"formula": "LaPd3Sn2", "space_group": "C2/m", "property": "orbital make-up of the electronic states", "method": {"name": "r²SCAN, with Löwdin's projections of the states", "program": "our DFT code", "known_error": "In our tests on 61 crystals, our DFT code and VASP agreed within 0.05 eV on a centre and 1 point on a share nine times in ten, but another choice of orbitals often changes a share by 10 to 60% of itself, and typically moves a centre by 0.1 eV, or by 0.3 for an early metal's d and 0.7 for a metal's p."}, "notes": ["Our DFT code projects the states on free atoms' orbitals, made orthogonal by Löwdin's method, and our own script averages over energy, so counts and shares are approximate.", "A shell's centre is the mean energy of the middle 80% of its filled states, over all its element's atoms, and its marks are the means around their 10% and 90% points. Its count includes its share of the bonds, so a formally empty shell has one too.", "Energies are from the Fermi level, and states are counted down to −12 eV, or −17 for La 5d, Sn 5s and Sn 5p. A shell may have gaps between its marks, so its centre is a mean and needn't be a level. Weight in a distant band can pull a mark far out, and the centre too.", "Densities of states are of both spins, and are converged to about 5%, except beside narrow peaks and in dips. Those at the Fermi level are averaged over about 0.1 eV, so beside a steep edge they take in its tail.", "The rest of the states lies in shells that aren't named, such as most elements' outer s, or in no orbital, as between the atoms. Most metals' empty p shells aren't projected on, so their neighbours' counts and shares take in part of that weight.", "The d shell of La is wide enough to take in part of the neighbours' states, so its weight in the filled states and at the Fermi level can be too high.", "The f shell of La is empty in the free atom, so its count is mixed in from other states, and its weight in the filled states and at the Fermi level depends much on the projection.", "These states are calculated without spin–orbit coupling, which would split Sn 5p."], "caution": "The crystal's structure or ground state is in some doubt; see the notes after the results.", "values": {"filled_shells": {"La 5d": {"electrons_per_atom": 2.1, "centre_eV": -2.29, "lower_mark_eV": -6.5, "upper_mark_eV": -0.3}, "La 4f": {"electrons_per_atom": 0.2, "centre_eV": -1.75, "lower_mark_eV": -4.5, "upper_mark_eV": -0.2}, "Pd 4d": {"electrons_per_atom": 9.3, "centre_eV": -3.09, "lower_mark_eV": -4.5, "upper_mark_eV": -1.7}, "Sn 5s": {"electrons_per_atom": 1.4, "centre_eV": -7.73, "lower_mark_eV": -9.2, "upper_mark_eV": -2.4}, "Sn 5p": {"electrons_per_atom": 2.7, "centre_eV": -2.94, "lower_mark_eV": -5.1, "upper_mark_eV": -0.5}}, "states_at_the_fermi_level_per_eV_per_atom": 0.49, "mean_states_per_eV_per_atom_in_ranges_from_the_fermi_level": {"−1.5 to 0 eV": 0.54, "−0.3 to 0 eV": 0.54, "0 to 0.3 eV": 0.51, "0 to 1.5 eV": 0.44}, "shares_at_the_fermi_level_percent": {"Sn 5p": 36, "Pd 4d": 28, "La 5d": 23, "La 4f": 3, "Sn 5s": 3, "the rest": 8}, "states_at_the_fermi_level_per_eV_per_atom_of_its_element": {"La 5d": 0.67, "La 4f": 0.087, "Pd 4d": 0.27, "Sn 5s": 0.037, "Sn 5p": 0.52}}, "structure": {"cell": {"a": 17.582, "b": 4.351, "c": 10.519, "beta": 108.14}, "sites": [["La", "2a", 0, 0, 0], ["La", "4i", 0.1565, 0, 0.6977], ["Pd", "2d", 0, 0.5, 0.5], ["Pd", "4i", 0.0446, 0, 0.3392], ["Pd", "4i", 0.2146, 0, 0.3881], ["Pd", "4i", 0.3221, 0, 0.0347], ["Pd", "4i", 0.3808, 0, 0.8105], ["Sn", "4i", 0.1985, 0, 0.1273], ["Sn", "4i", 0.3606, 0, 0.5505], ["Sn", "4i", 0.4652, 0, 0.2235]], "relaxed_in": "r²SCAN", "starting_structure": "a calculated one from the Alexandria database"}, "ground_state": {"method": "r²SCAN", "program": "our DFT code", "energy_above_hull_meV_per_atom": 35, "magnetic_order": "none"}, "notes_on_the_results": {"notes": ["Within 1.5 eV of the Fermi level the density of states, per eV and atom and averaged over about 0.1 eV, is highest (0.66) at the lower end of that range. Within 1.5 eV of the Fermi level it is lowest (0.35) at +1.05 eV.", "The remaining notes are on the crystal's structure and ground state.", "The crystal lies 35 meV per atom above another structure of this formula, one built by analogy with a form of CePd₃In₂, in space group Pnma."]}, "run_times": {"this_property": ["Our DFT code, r²SCAN single point with density of states (18 atoms, 324 k-points, 1,792-point k-mesh for the density of states): 4.4 min on 16 vCPUs (AMD EPYC)."]}}